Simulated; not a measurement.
{"formula": "K2ZnH4", "space_group": "Pnma", "property": "Seebeck coefficient against doping and temperature", "of": {"carriers": "holes"}, "method": {"name": "Boltzmann equation at a constant relaxation time, on HSE06's bands with spin–orbit coupling, as our own script fitted them to its levels and r²SCAN's", "program": "The DFT code and BoltzTraP2 26.3.1", "known_error": "In our only tests with gaps over 1 eV in r²SCAN, on three oxides and TiCoSb, whose gaps reach 2.2 eV, it fell short of all 14 measured coefficients, typically by a third. Our checks add no k-points between the lines that a note describes, so a value can occasionally be off by several times what they show, above all where many bands cross near an edge, as in a supercell."}, "notes": ["Each mass is that of one parabolic band with as many holes and the same conductivity or Seebeck coefficient.", "The values without an axis are for grains of all orientations side by side.", "While one sign of carrier conducts, the coefficient depends on how the relaxation time changes with energy, and not on its length. The second set of values has scattering in proportion to the density of states, which in doped crystals missed measurements by more, nearly always falling short, and sometimes had the wrong sign.", "The highest power factor is sought among the dopings of 10¹⁷ to 10²¹ per cm³ that give the coefficient the carriers' own sign, and leave the Fermi level within 0.5 eV of the gap.", "Doping only moves the Fermi level in the static crystal's bands, which is crude at 10²¹ per cm³. Phonon drag and polarons are left out, and whether the crystal can be so doped or so heated isn't calculated.", "The remaining notes are on the crystal's structure and ground state.", "The gap in r²SCAN is typically 20 to 30% too narrow, by our tests."], "values": {"net_doping_per_cm3": [1e+18, 1e+19, 1e+20, 1e+21], "seebeck_coefficient_microvolt_per_K": {"300 K": [634, 436, 243, 81], "600 K": [717, 519, 322, 136], "900 K": [763, 565, 367, 175]}, "seebeck_coefficient_with_scattering_by_density_of_states_microvolt_per_K": {"300 K": [580, 382, 190, 38], "600 K": [665, 466, 270, 85], "900 K": [714, 516, 318, 126]}, "seebeck_coefficient_by_axis_microvolt_per_K": {"a": {"300 K": [634, 436, 242, 68], "600 K": [704, 505, 308, 114], "900 K": [742, 543, 345, 148]}, "b": {"300 K": [622, 424, 231, 81], "600 K": [717, 518, 322, 143], "900 K": [774, 576, 378, 190]}, "c": {"300 K": [656, 458, 266, 112], "600 K": [752, 554, 357, 170], "900 K": [794, 596, 398, 203]}}, "conductivity_over_relaxation_time_1e18_per_ohm_m_s": {"300 K": [0.013, 0.13, 1.3, 9.8], "600 K": [0.0095, 0.094, 0.92, 7.5], "900 K": [0.0068, 0.067, 0.66, 5.7]}, "conductivity_over_relaxation_time_by_axis_1e18_per_ohm_m_s": {"a": {"300 K": [0.022, 0.22, 2.1, 16], "600 K": [0.015, 0.15, 1.4, 11], "900 K": [0.0097, 0.096, 0.94, 7.7]}, "b": {"300 K": [0.012, 0.12, 1.1, 7.5], "600 K": [0.0078, 0.078, 0.75, 6.1], "900 K": [0.0057, 0.057, 0.56, 4.8]}, "c": {"300 K": [0.0066, 0.066, 0.65, 6.2], "600 K": [0.0059, 0.059, 0.58, 5.5], "900 K": [0.0049, 0.049, 0.49, 4.6]}}, "fermi_level_below_the_valence_band_top_eV": {"300 K": [-0.13, -0.07, -0.01, 0.09], "600 K": [-0.32, -0.2, -0.08, 0.06], "900 K": [-0.54, -0.36, -0.18, 0.02]}, "conductivity_mass_in_electron_masses": {"300 K": [2.1, 2.1, 2.2, 2.9], "600 K": [3.0, 3.0, 3.1, 3.7], "900 K": [4.2, 4.2, 4.2, 5.0]}, "seebeck_mass_in_electron_masses": {"300 K": [3.0, 3.0, 3.0, 2.8], "600 K": [2.8, 2.8, 2.8, 2.6], "900 K": [2.7, 2.7, 2.7, 2.6]}, "highest_power_factor_over_relaxation_time_1e10_W_per_m_K2_s": {"300 K": 9.1, "600 K": 15, "900 K": 17}, "doping_at_that_power_factor_per_cm3": {"300 K": 3e+20, "600 K": 6e+20, "900 K": 9e+20}, "seebeck_coefficient_at_that_power_factor_microvolt_per_K": {"300 K": 160, "600 K": 180, "900 K": 187}, "gap_of_these_bands_eV": 5.26}, "structure": {"cell": {"a": 7.74, "b": 5.769, "c": 10.156}, "sites": [["K", "4c", 0.0159, 0.25, 0.186], ["K", "4c", 0.3411, 0.25, 0.9064], ["Zn", "4c", 0.2621, 0.25, 0.5813], ["H", "4c", 0.194, 0.25, 0.4276], ["H", "4c", 0.4729, 0.25, 0.5906], ["H", "8d", 0.1842, 0.0181, 0.6534]], "relaxed_in": "r²SCAN", "starting_structure": "a calculated one from the Materials Project"}, "ground_state": {"method": "r²SCAN", "program": "dft", "energy_above_hull_meV_per_atom": 0, "magnetic_order": "none"}, "notes_on_the_results": {"notes": ["The bands are r²SCAN's, corrected by a fit to HSE06's own levels at 36 k-points. Near the edges the fit misses a point that is left out of it by about 2 meV, on average.", "The bands have a gap of 5.26 eV, against a gap of 4.65 eV in r²SCAN with spin–orbit coupling.", "Within 0.3 eV of their top, the valence bands have maxima at a point near k = (0, 0.21, 0) (2 valleys) and at the zone-boundary point k = (0.5, 0.5, 0) (one valley, 0.30 eV lower). Here k is in the reciprocal axes of the conventional cell. Valleys with a barrier of under 15 meV between them count as one. Where two bands cross, the interpolation can make the crossing look like a valley.", "The sums count the calculated bands' states within 1.2 eV of the band edges, with BoltzTraP2's limit on the Fermi function's argument (fd._FD_XMAX) set to 60. For the second set, our script finds the mean squared velocity at each energy in bins of 0.005 meV, on up to eight randomly shifted k-meshes.", "BoltzTraP2 interpolated the bands from 598 k-points that symmetry leaves distinct, and misses further points near the edges by about 1 meV. The crystal's lattice planes lie up to 10.2 Å apart, so each k-point near a band edge was put on a line of 12 across the zone, at right angles to those planes. As a check, the sums were repeated with lines of half as many, and with a Fourier series that is smoother from one line to the next, each time with other random shifts. That changes the given tables of Seebeck coefficients and conductivities by 4% or less, with a coefficient's size taken as at least 86 μV/K and at most 500."]}, "run_times": {"this_property": ["r²SCAN+SOC single point with band energies, 9 runs (28 atoms, 24 k-points): from 19 s (bands at 4 k-points) to 88 s (bands at 85 k-points) on 16 vCPUs (Intel Xeon), summing to 7.3 min.", "Gaussian-process model of a hybrid's correction to the bands, 3 runs: 1 to 2 s each on 4 vCPUs (AMD EPYC), summing to 5 s.", "HSE06+SOC single point with band energies, 3 runs (28 atoms, 12 k-points, light settings): from 1.8 min (bands at 9 k-points) to 2.2 min (bands at 12 k-points) on 32 vCPUs (Intel Xeon), summing to 6.0 min.", "r²SCAN+SOC single point with band energies, 3 runs (28 atoms, 24 k-points): from 84 s (bands at 103 k-points) to 92 s (bands at 102 k-points) on 16 vCPUs (Intel Xeon), summing to 4.4 min.", "BoltzTraP2, band interpolation and Boltzmann transport, 3 runs (28 atoms, 19 bands): from 25 s (598 irreducible k-points) to 38 s (499 irreducible k-points) on 4 vCPUs (Intel Xeon), summing to 94 s.", "BoltzTraP2, band interpolation and search for valleys (28 atoms, 19 bands, 296 irreducible k-points): 7 s on 4 vCPUs (Intel Xeon).", "Together these used 6.4 vCPU-hours."]}}